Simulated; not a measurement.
{"formula": "SrCa(O2)2", "space_group": "C2", "property": "large polarons", "method": {"name": "r²SCAN, by Fröhlich's model and Feynman's solution of it, from the band masses, the Born charges and the vibrations at Γ", "program": "dft", "known_error": "In our tests on six simple semiconductors and halides, the electrons' coupling lay within 20% of the value that follows from measurements in five (listed by Devreese, arXiv:cond-mat/0004497) and was half of it in CuCl (whose measured phonon we took from memory), and holes, edges of d or f bands and compounds of Pb, Bi or Po weren't tested."}, "notes": ["Masses are in electron masses, at the polar phonons' energy from each band edge, and α is the Fröhlich coupling. The model leaves out short-range forces, which can trap a carrier whatever its α.", "Here k is in the reciprocal vectors of the cell that is given.", "The remaining notes are on the crystal's structure and ground state.", "The gap in r²SCAN is typically 20 to 30% too narrow, by our tests."], "structure": {"cell": {"a": 7.008, "b": 3.729, "c": 7.229, "beta": 118.41}, "sites": [["Sr", "2a", 0, 0, 0], ["Ca", "2b", 0, 0.2978, 0.5], ["O", "4c", 0.2298, -0.0021, 0.8198], ["O", "4c", 0.2502, 0.7995, 0.6507]], "relaxed_in": "r²SCAN", "starting_structure": "a calculated one from the Open Quantum Materials Database"}, "values": {"electron_frohlich_coupling": 3.92, "electron_polaron_binding_meV": 218, "electron_polaron_mass_m_e": 4.1, "hole_frohlich_coupling": 4.47, "hole_polaron_binding_meV": 248, "hole_polaron_mass_m_e": 6.6, "mean_longitudinal_polar_phonon_meV": 52}, "ground_state": {"method": "r²SCAN", "program": "dft", "energy_above_hull_meV_per_atom": 18, "magnetic_order": "none"}, "notes_on_the_results": {"notes": ["ε∞ is 3.14 and ε₀ is 8.37, and 1/ε∞ − 1/ε₀, as a mean over directions, is 0.200. The longitudinal polar modes that screen most lie between 42 and 57 meV.", "Electrons, at a point near k = (0, 0.13, 0): the conductivity mass is 1.3, and α uses ⟨√m⟩² = 1.5. Summed over the polar modes, α is 3.92, and with a mean phonon of 53 meV the length √(ħ/2mω) is 7.1 Å. The polaron is bound by 218 meV, and its mass is 4.1. With the band's anisotropy, the coupling adds to the polaron's mass, to first order, as α = 4.95 would in a round band. By direction and band, the masses run from about 0.55 to 4.5 or more, so one mass stands for them only roughly.", "Holes, at the zone-boundary point k = (1, 0, 0): the conductivity mass is 1.8, and α uses ⟨√m⟩² = 1.9. Summed over the polar modes, α is 4.47, and with a mean phonon of 52 meV the length √(ħ/2mω) is 6.2 Å. The polaron is bound by 248 meV, and its mass is 6.6. With the band's anisotropy, the coupling adds to the polaron's mass, to first order, as α = 5.31 would in a round band. By direction and band, the masses run from about 0.84 to 4.0 or more, so one mass stands for them only roughly. The band is no ellipsoid, and by a rough estimate its warping could change the polaron's mass by a tenth to a fifth.", "Each band within 0.12 eV of an edge is calculated out to 0.4 Å⁻¹ from it, and interpolated smoothly between the calculated directions. The conductivity mass is from the carriers' mean squared speed in those bands, by Boltzmann's weights. Their kT is set to two fifths of the phonons' energy, so that a parabolic band's current would be carried at that energy.", "For the coupling and the range of masses, a band is taken as a parabola in each direction, which understates α and the polaron's mass where it flattens further out. Where it doesn't reach the phonons' energy, the parabola is fitted where it comes nearest to that, and is rough. In the coupling, a split-off band counts by its Boltzmann factor at 300 K, or is left out if it's over 0.04 eV away and flat in some direction. A polaron's mass is the conductivity mass times the factor that Feynman's whole solution gives for the ellipsoid that best fits its band."]}, "run_times": {"this_property": ["r²SCAN DFPT Γ-point phonons, permittivity and Born charges with their ground state (6 atoms, 120 k-points, further k-points of its own for the field's response): 28 s on 4 vCPUs (Intel Xeon Platinum 8488C).", "r²SCAN single point with band energies, 3 runs (6 atoms, 120 k-points): from 8 s (bands at 1 k-point) to 19 s (bands at 197 k-points) on 4 vCPUs (Intel Xeon), summing to 41 s.", "Together these used 4.6 vCPU-minutes."]}}